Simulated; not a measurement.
{"title": "The residual resistivity of Al3Sc (L12) with a long-range order of 0.00", "composition, at.%": {"Sc": 25.0, "Al": 75.0}, "the perfect crystal": "Al3Sc (L12), Pm-3m (221)", "series": ["The residual resistivity of Al3Sc (L12) as it loses its order", "The residual resistivity of aluminides with a long-range order of about 0"], "method": "The Kubo–Greenwood formula, summed by our own script on the levels and velocities of plane-wave PAW DFT in VASP 6.6.1, in r²SCAN, PBEsol and LDA, all on structures that PBEsol relaxed at 400 eV on 2×2×2 k-points. Each method has one self-consistent run on each cell, on 8 other inequivalent k-points, at 400 eV, with a Gaussian smearing of 0.1 eV and the PBE PAW datasets Al and Sc_sv. The runs have no spin, and no moments were tried. A periodic cell conducts perfectly by itself, so each one's conductivity, as a mean over directions, was summed with an added scattering rate η of 0.1 to 0.5 eV (a Lorentzian's half width), and fitted to 1/(ρ + aη) + cη. The result is the cells' mean ρ, and the extrapolation is our own. The atoms are at rest, so it leaves out phonons, as well as grain boundaries, surfaces, spin–orbit coupling and localisation beyond the cell.", "structures found by": "Three supercells of different shapes each had 52 Sc and 156 Al sites. In each, 39 random atoms of each element swapped places. The long-range order is 1 less the shares of each element's sites that hold the other, so that 0 is random. Each cell was shaken and relaxed on the learned potential PET-MAD, and PBEsol then relaxed its atoms and its cell. The disorder is frozen in, and wasn't annealed. We didn't calculate whether the crystal would hold so much, or would hold it in this form, so a real film may instead have other defects, clusters or a second phase.", "our tests": "We compared about 680 of our results with about 3 defects for each 100 sites, in PBEsol, with the dilute limit by another method and program, which they needn't match exactly. In hosts with ample carriers, about 530 defects with no spin gave a median of 0.99 times that limit, with four fifths between 0.78 and 1.22 times, and all between 0.3 and 2.5. Another 70 weak scatterers, whose limit is under 5 µΩ·cm, gave 0.8 to 2.3 times, and 34 that were run with spin 0.2 to 1.9. In semimetals and other hosts with few carriers, 46 gave 0.1 to 3.3 times. That leaves out the cases that we call unresolved and ten whose guests lay in another place, and no larger amount was compared. The functionals share these errors, so their spread is no bound on them.", "lab check": "This method narrowly passed its lab check on crystals. r²SCAN (or PBEsol, for three with moments) was off by a factor of 1.32 on average, where our limit for passing is 1.35, against the measured residual resistivities of 21 crystals with 2 to 26% of vacancies or solutes. It gave 0.6 to 1.3 times the measured value, but 3.5 times for one nitride whose perfect crystal is unstable. It put in the right order all ten pairs that differ only in amount, and whose measured values differ by over 20%. None had interstitials or exchanged atoms, and none was of NiAl, TiN, Ru, Mo, Rh or Ir.", "doubts": ["Some of these results are doubtful; see the notes after them."], "results": {"r²SCAN": {"the residual resistivity, in µΩ·cm": 98.9, "the same from each cell alone, µΩ·cm": [96.9, 106, 94.0], "the same from η of 0.2 to 0.6 eV, µΩ·cm": 99.6, "states at the Fermi level, per eV and atom": 0.5, "the perfect crystal's states there": 0.29, "energy over the perfect crystal, eV per atom": 0.272}, "PBEsol": {"the residual resistivity, in µΩ·cm": 98.1, "the same from each cell alone, µΩ·cm": [95.9, 105, 93.7], "the same from η of 0.2 to 0.6 eV, µΩ·cm": 98.6, "states at the Fermi level, per eV and atom": 0.56, "the perfect crystal's states there": 0.31, "energy over the perfect crystal, eV per atom": 0.26}, "LDA": {"the residual resistivity, in µΩ·cm": 99.1, "the same from each cell alone, µΩ·cm": [96.9, 106, 94.9], "the same from η of 0.2 to 0.6 eV, µΩ·cm": 99.6, "states at the Fermi level, per eV and atom": 0.57, "the perfect crystal's states there": 0.31, "energy over the perfect crystal, eV per atom": 0.272}}, "the methods' range, as % of their mean": 1, "each element's rough share of the states at the Fermi level within the atoms' spheres, in r²SCAN, %": {"Sc": 73, "Al": 27}, "the relaxed cells, in PBEsol": {"density, g/cm³": 2.92, "the perfect crystal's density, g/cm³": 3.09, "swelling over the perfect crystal with as many sites, % by volume (unsure by 0.5 points or more)": 5.8, "the largest principal strain of any cell against the perfect crystal, at equal volumes, % (unsure by up to 2 points)": 20.3, "rms move of the atoms from their sites, Å": 0.52, "shortest and typical distance from an atom of the first element to the nearest of the second, Å": {"Sc–Sc": [2.89, 3.08], "Sc–Al": [2.71, 2.81], "Al–Al": [2.55, 2.69]}}, "the first cell": {"vectors, Å": [[-0.145, 9.508, -10.036], [-0.21, 13.917, 6.471], [18.486, -0.28, 0.007]], "atoms, Å": [["Al", 18.19, 13.53, 6.3], ["Al", 0.1, 11.75, -8.76], ["Al", 18.21, 4.61, -3.41], ["Al", 18.33, 6.9, -2.01], ["Al", 2.21, 4.41, -1.66], ["Al", 2.19, 6.5, -3.47], ["Al", 18.16, 4.56, 0.03], ["Al", 1.72, 6.88, -0.07], ["Al", 18.15, 9.34, -6.67], ["Al", 18.11, 11.51, -4.74], ["Al", 2.0, 9.2, -5.1], ["Al", -0.08, 9.59, -3.24], ["Al", -0.16, 11.87, 1.27], ["Al", 2.2, 11.44, -0.45], ["Al", -0.05, 9.56, 2.87], ["Al", -0.11, 11.45, 4.72], ["Al", 2.13, 18.71, -5.45], ["Al", 2.14, 11.59, 3.04], ["Al", 18.15, 16.64, -5.35], ["Al", 2.4, 14.06, -4.91], ["Al", 18.19, 16.56, -1.94], ["Al", 2.19, 13.96, -1.94], ["Al", 1.87, 16.48, -3.64], ["Al", -0.07, 14.62, -0.5], ["Al", 0.07, 16.09, 1.79], ["Al", 2.03, 16.29, -0.4], ["Al", 0.07, 13.74, 3.36], ["Al", 2.16, 13.28, 5.11], ["Al", 2.37, 15.71, 3.48], ["Al", 18.11, 18.7, -3.6], ["Al", -0.3, 20.99, -1.52], ["Al", 1.66, 18.65, -1.62], ["Al", 1.78, 20.56, -3.46], ["Al", -0.23, 18.7, 0.33], ["Al", -0.11, 7.33, -4.95], ["Al", 1.97, 17.92, 1.86], ["Al", 2.37, 6.83, -6.39], ["Al", 4.32, 23.2, -3.55], ["Al", 4.31, 11.83, -8.07], ["Al", 6.67, 8.62, -8.62], ["Al", 6.83, 6.35, -3.12], ["Al", 4.65, 4.21, -0.15], ["Al", 4.2, 6.72, 1.27], ["Al", 6.76, 4.31, 1.57], ["Al", 4.48, 12.0, -5.37], ["Al", 6.76, 8.74, -4.79], ["Al", 6.77, 11.36, -6.69], ["Al", 4.43, 9.47, -3.73], ["Al", 4.57, 11.24, -1.68], ["Al", 6.69, 8.93, -2.05], ["Al", 4.94, 9.07, 0.1], ["Al", 4.36, 11.47, 1.34], ["Al", 7.18, 9.22, 1.75], ["Al", 6.86, 11.21, -0.26], ["Al", 4.68, 9.03, 3.07], ["Al", 4.29, 11.25, 5.05], ["Al", 6.46, 18.25, -5.0], ["Al", 6.47, 11.38, 3.37], ["Al", 4.27, 14.28, -6.89], ["Al", 6.42, 6.8, 2.91], ["Al", 4.72, 13.72, -3.28], ["Al", 4.29, 16.16, -1.95], ["Al", 6.91, 13.59, -1.59], ["Al", 6.79, 15.87, -3.26], ["Al", 4.52, 13.75, -0.26], ["Al", 4.13, 15.9, 1.42], ["Al", 6.76, 13.54, 1.52], ["Al", 6.47, 15.99, -0.15], ["Al", 5.17, 1.98, -1.73], ["Al", 7.02, 13.71, 4.81], ["Al", 6.91, 16.03, 2.84], ["Al", 3.87, 18.55, -3.27], ["Al", 4.19, 20.86, -2.0], ["Al", 6.73, 20.58, -3.88], ["Al", 4.62, 6.91, -4.62], ["Al", 6.7, 18.44, 1.14], ["Al", 6.42, 6.85, -6.67], ["Al", 9.05, 9.48, -9.74], ["Al", 11.71, 2.68, 0.04], ["Al", 9.18, 7.13, -2.05], ["Al", 11.51, 5.18, -2.09], ["Al", 11.26, 7.32, -3.83], ["Al", 9.54, 4.84, -0.37], ["Al", 8.91, 6.28, 2.02], ["Al", 11.56, 4.89, 1.67], ["Al", 11.32, 9.69, -5.41], ["Al", 11.53, 12.16, -6.89], ["Al", 9.14, 9.38, -3.67], ["Al", 9.04, 11.71, -2.04], ["Al", 11.36, 9.09, -1.82], ["Al", 11.53, 11.34, -3.2], ["Al", 9.03, 9.34, -0.29], ["Al", 8.85, 11.47, 1.85], ["Al", 11.11, 9.63, 1.98], ["Al", 9.03, 9.24, 3.65], ["Al", 9.21, 11.68, 4.81], ["Al", 11.32, 12.13, 3.22], ["Al", 9.79, 14.24, -6.18], ["Al", 8.61, 16.39, -5.22], ["Al", 11.62, 13.53, -4.55], ["Al", 11.27, 7.18, 3.24], ["Al", 8.92, 14.16, -3.55], ["Al", 8.98, 16.19, -1.65], ["Al", 11.1, 13.85, -1.85], ["Al", 9.05, 13.68, 0.12], ["Al", 9.39, 16.26, 1.12], ["Al", 11.46, 14.24, 1.3], ["Al", 11.65, 16.36, -0.62], ["Al", 9.21, 14.12, 3.02], ["Al", 9.21, 2.19, -1.41], ["Al", 11.23, 14.22, 5.11], ["Al", 11.3, 16.37, 3.31], ["Al", 8.51, 20.84, -1.8], ["Al", 11.36, 18.7, -2.09], ["Al", 10.93, 21.24, -3.3], ["Al", 9.07, 18.61, -0.34], ["Al", 8.84, 6.85, -5.09], ["Al", 13.81, 13.96, 6.17], ["Al", 13.86, 11.61, -8.27], ["Al", 15.89, 9.15, -8.5], ["Al", 16.22, 2.11, 0.13], ["Al", 13.96, 4.66, -3.25], ["Al", 16.06, 4.34, -1.56], ["Al", 15.96, 6.84, -3.4], ["Al", 13.54, 4.69, -0.24], ["Al", 15.83, 4.51, 1.61], ["Al", 16.11, 6.83, -0.35], ["Al", 13.82, 9.15, -6.54], ["Al", 13.66, 11.63, -5.08], ["Al", 16.06, 9.47, -4.78], ["Al", 16.36, 11.37, -7.13], ["Al", 13.53, 9.3, -3.66], ["Al", 13.55, 11.16, -1.44], ["Al", 15.69, 11.87, -2.99], ["Al", 13.23, 9.1, 0.23], ["Al", 15.86, 11.72, -0.21], ["Al", 13.61, 9.18, 3.01], ["Al", 13.76, 11.5, 4.77], ["Al", 16.07, 11.66, 3.22], ["Al", 13.53, 14.02, -6.54], ["Al", 13.43, 16.59, -5.37], ["Al", 15.91, 13.1, -5.3], ["Al", 15.81, 15.61, -6.13], ["Al", 14.18, 16.32, -1.56], ["Al", 16.12, 14.14, -1.63], ["Al", 16.05, 16.46, -3.52], ["Al", 16.33, 16.33, 0.12], ["Al", 13.94, 2.41, -1.65], ["Al", 16.13, 14.1, 4.58], ["Al", 15.94, 16.39, 2.97], ["Al", 13.77, 18.28, -3.34], ["Al", 16.09, 20.95, -3.74], ["Al", 13.48, 18.78, -0.44], ["Al", 13.64, 6.85, -4.97], ["Al", 15.91, 4.79, -5.16], ["Al", 15.97, 7.23, -6.51], ["Sc", 1.98, 9.05, -8.33], ["Sc", 2.74, 1.87, -0.21], ["Sc", 17.86, 6.75, 1.82], ["Sc", 2.2, 4.45, 1.24], ["Sc", 1.89, 11.74, -6.6], ["Sc", 18.27, 11.78, -1.67], ["Sc", 2.39, 9.01, -1.9], ["Sc", 2.33, 11.57, -3.49], ["Sc", -0.03, 9.35, -0.25], ["Sc", 2.41, 9.2, 1.43], ["Sc", 18.2, 13.7, -6.79], ["Sc", 2.01, 16.19, -6.71], ["Sc", 18.15, 14.15, -3.67], ["Sc", 2.03, 13.8, 1.18], ["Sc", 18.42, 2.21, -1.72], ["Sc", 6.79, 1.66, 0.5], ["Sc", 4.73, 4.27, -3.32], ["Sc", 4.35, 6.8, -1.6], ["Sc", 7.1, 4.03, -1.35], ["Sc", 7.06, 6.91, -0.01], ["Sc", 4.61, 9.24, -6.7], ["Sc", 6.69, 11.4, -3.64], ["Sc", 4.47, 16.31, -4.87], ["Sc", 6.9, 14.01, -5.54], ["Sc", 4.47, 13.59, 3.29], ["Sc", 6.45, 18.34, -1.91], ["Sc", 4.09, 18.48, -0.05], ["Sc", 9.13, 12.36, -8.34], ["Sc", 11.59, 9.77, -8.37], ["Sc", 9.07, 4.42, -3.45], ["Sc", 11.06, 7.21, 0.2], ["Sc", 8.75, 9.29, -6.79], ["Sc", 9.32, 11.77, -5.08], ["Sc", 11.06, 11.51, -0.12], ["Sc", 11.5, 19.05, -5.07], ["Sc", 11.26, 16.19, -3.58], ["Sc", 8.91, 18.63, -3.49], ["Sc", 11.6, 4.69, -5.02], ["Sc", 11.29, 7.12, -6.8], ["Sc", 13.58, 7.11, -1.82], ["Sc", 13.95, 6.72, 1.68], ["Sc", 15.81, 9.26, -1.84], ["Sc", 13.63, 11.57, 1.61], ["Sc", 15.98, 9.31, 1.37], ["Sc", 15.84, 18.6, -5.46], ["Sc", 14.06, 14.25, -3.59], ["Sc", 13.63, 13.87, -0.39], ["Sc", 13.62, 16.43, 1.39], ["Sc", 16.37, 13.92, 1.55], ["Sc", 13.58, 14.03, 3.26], ["Sc", 13.62, 21.03, -2.26], ["Sc", 16.08, 18.7, -1.62]]}, "notes_on_the_results": {"doubts": ["In the relaxation up to 44% of a cell's atoms on sites moved by over 0.6 Å, so the lattice has partly rebuilt itself, and the name says only how it began.", "A cell changed its shape by 20%, which a film's surroundings might not allow."]}, "run_times": ["relaxations with the learned potential PET-MAD, and not DFT, 4 runs (208 atoms): 47 to 203 s each on 4 vCPUs (AMD EPYC).", "PBEsol relaxation, in VASP, 4 runs (208 atoms): 578 to 3,365 s each on 32 vCPUs (AMD EPYC).", "r²SCAN single point with optical matrix elements, in VASP, 6 runs (208 atoms): 1,644 to 3,790 s each on 32 vCPUs (AMD EPYC, Intel Xeon).", "PBEsol single point with optical matrix elements, in VASP, 6 runs (208 atoms): 1,026 to 2,614 s each on 32 vCPUs (AMD EPYC, Intel Xeon).", "LDA single point with optical matrix elements, in VASP, 6 runs (208 atoms): 1,118 to 2,002 s each on 32 vCPUs (AMD EPYC, Intel Xeon)."]}